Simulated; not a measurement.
{"formula": "Ca2La", "space_group": "C2/m", "property": "plasma frequency and Fermi velocity", "method": {"name": "r²SCAN", "program": "The DFT code and BoltzTraP2 26.3.1", "known_error": "In our tests on 28 metals, its plasma frequencies missed the measured ones by 13% in the median and were mostly too high, most of all in the magnets Fe and FeSn, at 1.7 and 2.6 times the measured."}, "notes": ["BoltzTraP2 interpolated the bands from 906 irreducible k-points. The sums over the Fermi surface are at 300 K, without spin–orbit coupling. The plasma frequency is Drude's, unscreened. All electrons are taken to have one mean free path λ, which isn't calculated. Correlations that make electrons heavier are left out.", "These are the figures of the magnetic order that is given, and can change much with that order.", "The remaining notes are on the crystal's structure and ground state.", "r²SCAN can give a metal moments that are too large, or that the real one lacks, and can choose the wrong order."], "caution": "The crystal's structure or ground state is in some doubt; see the notes after the results.", "values": {"plasma_frequency_eV": 1.14, "rms_fermi_velocity_1e5_m_per_s": 1.62, "resistivity_times_mean_free_path_1e-16_ohm_m2": 67.8, "lowest_plasma_frequency_eV": 0.8, "highest_plasma_frequency_eV": 1.33, "resistivity_times_mean_free_path_along_best_axis_1e-16_ohm_m2": 52.9, "resistivity_times_mean_free_path_along_worst_axis_1e-16_ohm_m2": 120}, "structure": {"cell": {"a": 14.507, "b": 3.809, "c": 9.233, "beta": 103.41}, "sites": [["Ca", "4i", 0.0297, 0, 0.31], ["Ca", "4i", 0.3597, 0, 0.9769], ["La", "4i", 0.3007, 0, 0.3688]], "relaxed_in": "r²SCAN", "starting_structure": "a calculated one from the Alexandria database"}, "ground_state": {"method": "r²SCAN", "program": "dft", "energy_above_hull_meV_per_atom": 26, "magnetic_order": "antiferromagnetic", "kind_of_order_is_decided_in_this_method": false}, "notes_on_the_results": {"notes": ["The plasma frequency is 1.33 eV along b, 1.21 at 14° from [10−1] and 0.80 at 12° from [101], with a root mean square of 1.14. On their own k-mesh, these sums have 0.78 states per eV and atom at the Fermi level.", "The resistivity times λ is 52.9 × 10⁻¹⁶ Ω m² along b, 58.7 at 13° from [10−1] and 120 at 13° from [101], with a harmonic mean of 67.8.", "The remaining notes are on the crystal's structure and ground state.", "Another structure of this formula, one from Alexandria in space group Cmcm, lies 10 meV per atom below the crystal.", "The magnetic order is undecided, since the lowest states are too close to rank with confidence."]}, "run_times": {"this_property": ["r²SCAN single point with band energies, 7 runs (12 atoms, 216 k-points, spin-polarised): from 33 s (bands at 60 k-points) to 2.8 min (bands at 320 k-points) on 16 vCPUs, summing to 10 min.", "BoltzTraP2, band interpolation and Boltzmann transport, 4 runs (12 atoms, 20 bands): from 5 s (324 irreducible k-points) to 8 s (906 irreducible k-points) on 4 vCPUs (AMD EPYC), summing to 26 s.", "Together these used 2.8 vCPU-hours."]}}